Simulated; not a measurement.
{"series": "added I, on bare NbN(100)", "what_changes": "the coverage", "about": "These values are gathered from the members' own records, and the series may have further members that aren't given here. A pair of members is compared in the methods that have both. The methods disagree on it if two put it in opposite orders, each by more than any stated margin, and it's otherwise too close to tell if one is within that margin. Signs are counted likewise. A percentage is null where the mean size is within the margin. Agreement between methods doesn't show that they're right.", "quantities": [{"quantity": "the mean energy of 1/2 I₂(g) → I(surface), in eV", "methods_and_checks": ["r²SCAN+rVV10, on the lowest structures that a search on learned potentials and DFT's relaxations found. A mean or a change counts from the starting surface. RPBE and rev-vdW-DF2 are single points on the r²SCAN+rVV10 structures and lattice, and of those only rev-vdW-DF2 has dispersion. The cell keeps the untreated lattice, so a modified layer can be strained. Energies have no zero-point, thermal or spin–orbit terms, and none is a barrier. These values haven't been checked against measurements."], "members": [{"member": "1.3 per nm², or 1/8 for each (1×1) cell of the unreconstructed face", "note": "The added atoms lie on the surface, and break none of its back bonds.", "r²SCAN+rVV10": -2.11, "RPBE": -1.44, "rev-vdW-DF2": -1.83}, {"member": "2.6 per nm², or 1/4 for each (1×1) cell of the unreconstructed face", "note": "The added atoms lie on the surface, and break none of its back bonds.", "r²SCAN+rVV10": -2.01, "RPBE": -1.34, "rev-vdW-DF2": -1.76}, {"member": "5.2 per nm², or 1/2 for each (1×1) cell of the unreconstructed face", "note": "The added atoms lie on the surface, and break none of its back bonds.", "r²SCAN+rVV10": -1.9, "RPBE": -1.13, "rev-vdW-DF2": -1.67}, {"member": "7.7 per nm², or 3/4 for each (1×1) cell of the unreconstructed face", "note": "The added atoms lie on the surface, and break none of its back bonds. Of the added I, 3 pairs lie only 3.11 to 3.23 Å apart, against 2.67 in I₂(g). That is beyond our limit for a bond, and they may be partly bonded or only crowded. Its own record lists a doubt.", "r²SCAN+rVV10": -1.52, "RPBE": -0.72, "rev-vdW-DF2": -1.38}, {"member": "10.3 per nm², or 1 for each (1×1) cell of the unreconstructed face", "note": "Back bonds broken in the cell: 5. Added atoms that lie beneath a neighbour: 3. Atoms other than H, N, O, S and halogens that lie over 1.2 Å from the starting places that they best match: 1 Nb (up to 6.7 Å; 1 lifted by over 1.5 Å, and at most 4.7). Its own record lists a doubt.", "r²SCAN+rVV10": -1.23, "RPBE": -0.64, "rev-vdW-DF2": -1.05}], "agreement": {"margin": 0.03, "all methods": {"on_each_member's_sign": {"agree": 5, "disagree": 0}, "on_each_pair's_order": {"agree": 10, "disagree": 0}}, "RPBE against r²SCAN+rVV10": {"on_each_member's_sign": {"agree": 5, "disagree": 0}, "on_each_pair's_order": {"agree": 10, "disagree": 0}, "mean_difference": 0.7, "mean_absolute_difference_as_percent_of_the_mean_size": 39.9, "mean_absolute_difference_in_changes_between_members_as_percent_of_their_mean_size": 23.1}, "rev-vdW-DF2 against r²SCAN+rVV10": {"on_each_member's_sign": {"agree": 5, "disagree": 0}, "on_each_pair's_order": {"agree": 10, "disagree": 0}, "mean_difference": 0.216, "mean_absolute_difference_as_percent_of_the_mean_size": 12.3, "mean_absolute_difference_in_changes_between_members_as_percent_of_their_mean_size": 15.6}}}, {"quantity": "the change of the work function, in eV", "methods_and_checks": [{"for": ["1.3 per nm², or 1/8 for each (1×1) cell of the unreconstructed face", "2.6 per nm², or 1/4 for each (1×1) cell of the unreconstructed face", "5.2 per nm², or 1/2 for each (1×1) cell of the unreconstructed face", "7.7 per nm², or 3/4 for each (1×1) cell of the unreconstructed face"], "about": "r²SCAN+rVV10, on the lowest structures that a search on learned potentials and DFT's relaxations found. A mean or a change counts from the starting surface. RPBE and rev-vdW-DF2 are single points on the r²SCAN+rVV10 structures and lattice, and of those only rev-vdW-DF2 has dispersion. The cell keeps the untreated lattice, so a modified layer can be strained. Energies have no zero-point, thermal or spin–orbit terms, and none is a barrier. These values haven't been checked against measurements."}, {"for": ["10.3 per nm², or 1 for each (1×1) cell of the unreconstructed face"], "about": "r²SCAN+rVV10, on the lowest structures that a search on learned potentials and DFT's relaxations found. A mean or a change counts from the starting surface. RPBE and rev-vdW-DF2 are single points on the r²SCAN+rVV10 structures and lattice, and of those only rev-vdW-DF2 has dispersion. The cell keeps the untreated lattice, so a modified layer can be strained. Energies have no zero-point, thermal or spin–orbit terms, and none is a barrier. These values haven't been checked against measurements. A rebuilt layer's shift of levels depends on the structure that its search ended in, which all the methods share. In 76 such layers a second search moved it by a mean 22% (0.24 eV) in r²SCAN+rVV10, and by up to 2 eV, with a change of sign. It moved 78 plain overlayers' shifts by a mean 4%, and seven of those by 0.05 to 0.5 eV."}], "members": [{"member": "1.3 per nm², or 1/8 for each (1×1) cell of the unreconstructed face", "r²SCAN+rVV10": 1.41, "RPBE": 1.4, "rev-vdW-DF2": 1.25}, {"member": "2.6 per nm², or 1/4 for each (1×1) cell of the unreconstructed face", "r²SCAN+rVV10": 2.22, "RPBE": 2.17, "rev-vdW-DF2": 1.93}, {"member": "5.2 per nm², or 1/2 for each (1×1) cell of the unreconstructed face", "r²SCAN+rVV10": 2.48, "RPBE": 2.39, "rev-vdW-DF2": 2.09}, {"member": "7.7 per nm², or 3/4 for each (1×1) cell of the unreconstructed face", "note": "Its own record lists a doubt.", "r²SCAN+rVV10": 1.9, "RPBE": 1.79, "rev-vdW-DF2": 1.51}, {"member": "10.3 per nm², or 1 for each (1×1) cell of the unreconstructed face", "note": "Its own record lists a doubt.", "r²SCAN+rVV10": 1.94, "RPBE": 1.92, "rev-vdW-DF2": 1.6}], "agreement": {"margin": 0.03, "all methods": {"on_each_member's_sign": {"agree": 5, "disagree": 0}, "on_each_pair's_order": {"agree": 10, "disagree": 0}}, "RPBE against r²SCAN+rVV10": {"on_each_member's_sign": {"agree": 5, "disagree": 0}, "on_each_pair's_order": {"agree": 10, "disagree": 0}, "mean_difference": -0.056, "mean_absolute_difference_as_percent_of_the_mean_size": 2.8, "mean_absolute_difference_in_changes_between_members_as_percent_of_their_mean_size": 11.0}, "rev-vdW-DF2 against r²SCAN+rVV10": {"on_each_member's_sign": {"agree": 5, "disagree": 0}, "on_each_pair's_order": {"agree": 10, "disagree": 0}, "mean_difference": -0.314, "mean_absolute_difference_as_percent_of_the_mean_size": 15.8, "mean_absolute_difference_in_changes_between_members_as_percent_of_their_mean_size": 22.8}}}, {"quantity": "the energy to take off NbI(g), in eV", "methods_and_checks": ["r²SCAN+rVV10. Each value is one local removal from the lowest structure that a search found, with ligands from within 5 Å. What stays behind was only relaxed, so a value is an upper bound, and can jump by several eV between members with the atom that was within reach and how well its hole heals. All the methods share those structures, so their agreement doesn't make such a jump a trend in etching. None has been checked against a measurement. RPBE and rev-vdW-DF2 are single points on the r²SCAN+rVV10 structures and lattice, and of those only rev-vdW-DF2 has dispersion. The cell keeps the untreated lattice, so a modified layer can be strained. Energies have no zero-point, thermal or spin–orbit terms, and none is a barrier."], "members": [{"member": "1.3 per nm², or 1/8 for each (1×1) cell of the unreconstructed face", "note": "Bonds cut: 5 Nb–N. It had 1 of its 1 ligand already.", "r²SCAN+rVV10": 8.34, "RPBE": 7.06, "rev-vdW-DF2": 8.81}, {"member": "2.6 per nm², or 1/4 for each (1×1) cell of the unreconstructed face", "note": "Bonds cut: 5 Nb–N. It had 1 of its 1 ligand already.", "r²SCAN+rVV10": 8.01, "RPBE": 6.73, "rev-vdW-DF2": 8.57}, {"member": "5.2 per nm², or 1/2 for each (1×1) cell of the unreconstructed face", "note": "Bonds cut: 5 Nb–N. It had 1 of its 1 ligand already.", "r²SCAN+rVV10": 7.96, "RPBE": 6.41, "rev-vdW-DF2": 8.5}, {"member": "7.7 per nm², or 3/4 for each (1×1) cell of the unreconstructed face", "note": "Bonds cut: 5 Nb–N. It had 1 of its 1 ligand already. With the rest in its lowest known form it would be 6.98 eV in r²SCAN+rVV10. Its own record lists a doubt.", "r²SCAN+rVV10": 7.24, "RPBE": 5.57, "rev-vdW-DF2": 7.98}], "agreement": {"margin": 0.03, "all methods": {"on_each_member's_sign": {"agree": 4, "disagree": 0}, "on_each_pair's_order": {"agree": 6, "disagree": 0}}, "RPBE against r²SCAN+rVV10": {"on_each_member's_sign": {"agree": 4, "disagree": 0}, "on_each_pair's_order": {"agree": 6, "disagree": 0}, "mean_difference": -1.44, "mean_absolute_difference_as_percent_of_the_mean_size": 18.3, "mean_absolute_difference_in_changes_between_members_as_percent_of_their_mean_size": 43.0}, "rev-vdW-DF2 against r²SCAN+rVV10": {"on_each_member's_sign": {"agree": 4, "disagree": 0}, "on_each_pair's_order": {"agree": 6, "disagree": 0}, "mean_difference": 0.578, "mean_absolute_difference_as_percent_of_the_mean_size": 7.3, "mean_absolute_difference_in_changes_between_members_as_percent_of_their_mean_size": 24.8}}}, {"quantity": "the energy to take off NbI₅(g), in eV", "methods_and_checks": ["r²SCAN+rVV10. Each value is one local removal from the lowest structure that a search found, with ligands from within 5 Å. What stays behind was only relaxed, so a value is an upper bound, and can jump by several eV between members with the atom that was within reach and how well its hole heals. All the methods share those structures, so their agreement doesn't make such a jump a trend in etching. None has been checked against a measurement. RPBE and rev-vdW-DF2 are single points on the r²SCAN+rVV10 structures and lattice, and of those only rev-vdW-DF2 has dispersion. The cell keeps the untreated lattice, so a modified layer can be strained. Energies have no zero-point, thermal or spin–orbit terms, and none is a barrier."], "members": [{"member": "7.7 per nm², or 3/4 for each (1×1) cell of the unreconstructed face", "note": "Bonds cut: 5 Nb–N and 6 Nb–I. It had 1 of its 5 ligands, and took 4 from other atoms. Its own record lists a doubt.", "r²SCAN+rVV10": 5.03, "RPBE": 1.07, "rev-vdW-DF2": 5.07}, {"member": "10.3 per nm², or 1 for each (1×1) cell of the unreconstructed face", "note": "Bonds cut: 4 Nb–I. It had 5 of its 5 ligands, but by the net change it left 1 of those behind, and took 1 from other atoms. Its own record lists a doubt.", "r²SCAN+rVV10": 2.07, "RPBE": -0.35, "rev-vdW-DF2": 1.99}], "agreement": {"margin": 0.03, "all methods": {"on_each_member's_sign": {"agree": 1, "disagree": 1}, "on_each_pair's_order": {"agree": 1, "disagree": 0}}, "RPBE against r²SCAN+rVV10": {"on_each_member's_sign": {"agree": 1, "disagree": 1}, "on_each_pair's_order": {"agree": 1, "disagree": 0}, "mean_difference": -3.19, "mean_absolute_difference_as_percent_of_the_mean_size": 89.9, "mean_absolute_difference_in_changes_between_members_as_percent_of_their_mean_size": 52.0}, "rev-vdW-DF2 against r²SCAN+rVV10": {"on_each_member's_sign": {"agree": 2, "disagree": 0}, "on_each_pair's_order": {"agree": 1, "disagree": 0}, "mean_difference": -0.02, "mean_absolute_difference_as_percent_of_the_mean_size": 1.7, "mean_absolute_difference_in_changes_between_members_as_percent_of_their_mean_size": 4.1}}}]}